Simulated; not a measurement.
{"formula": "Pr3Au3Bi4", "space_group": "I-43d", "property": "refractive index and optical absorption", "method": {"name": "r²SCAN+rVV10 by independent particles, moved to HSE06's gap, without excitons, local fields, phonons or spin–orbit coupling", "program": "our DFT code"}, "notes": ["Coordinates of k are in the reciprocal axes of the conventional cell.", "The remaining notes are on the crystal's structure and ground state.", "Pr is calculated as trivalent, with its 4f electrons held in the core, so their moment and levels are left out. Its PAW file is pslibrary's, regenerated with an added f projector that was set by agreement with VASP.", "Without spin–orbit coupling, the gap in r²SCAN+rVV10 of a compound of Pb, Bi or Po can be far wider than the real one, as it is in PbTe and Bi₂Te₃."], "caution": "Some of these results are doubtful; see the notes after them.", "structure": {"cell": {"a": 10.26}, "sites": [["Pr", "12a", 0.375, 0, 0.25], ["Au", "12b", 0.875, 0, 0.25], ["Bi", "16c", 0.0881, 0.0881, 0.0881]], "relaxed_in": "r²SCAN+rVV10", "starting_structure": "a calculated one from the Materials Project"}, "values": {"refractive_index_at_long_wavelengths": 5.22, "electronic_permittivity": 27.3, "refractive_index_at_589_nm": 4.73, "abbe_number": null, "onset_of_direct_absorption_at_1_per_μm_eV": 1.07, "onset_above_band_gap_eV": 0.33, "onset_of_direct_absorption_at_10_per_μm_eV": 1.17, "direct_absorption_at_589_nm_per_μm": 66, "efficiency_of_an_ideal_solar_cell_0.5_μm_thick_by_direct_absorption_percent": 19.8}, "ground_state": {"method": "r²SCAN+rVV10", "program": "our DFT code", "energy_above_hull_meV_per_atom": 0, "magnetic_order_without_4f_moments": "none"}, "notes_on_the_results": {"notes": ["Every transition is moved up by 0.19 eV, which makes the least direct gap 0.78 eV, as in HSE06. The band gap in HSE06 is 0.74 eV, and without phonons nothing is absorbed between the two.", "The transition across r²SCAN+rVV10's least direct gap, at a point near k = (0.58, 0, 0), is weak: its Kane energy 2|p|²/m is 0.05 eV, as a mean over polarisations. That is summed over the 2 transitions within about 0.03 eV of the lowest. The first transition at that point whose mean Kane energy is 1 eV or more lies 0.47 eV higher.", "Up to 8 eV, the mean ε₂, smoothed, has peaks of 41 at 1.8 eV and 5.9 at 6.2 eV.", "Light of 589 nm lies above the direct gap, so the index there is the real part of a complex one, which we haven't tested and which can change fast with the wavelength. The index doesn't rise from 656 nm to 486, where it is 5.15 and 3.68, so it has no Abbe number.", "Sunlight (AM1.5G) offers 58.4 mA/cm² above the band gap of 0.74 eV, of which a film 500 nm thick on a mirror, with no reflection at its front, absorbs 47.4. With only the radiative loss of a perfect absorber with that gap, a film's efficiency would be 19.8%.", "With Bi, spin–orbit coupling could lower the edge by anything from almost nothing to about 1.2 eV, depending on which states form it. If p, d or f levels of Au and Bi form a band edge, spin–orbit coupling mixes them, which can brighten a weak or forbidden transition, though not one that parity forbids. The 4f electrons of Pr are held in the core, so every transition from or to them is missing, and the real crystal can absorb light below these onsets.", "Spin–orbit coupling, which is left out, may take much of so narrow a gap or invert it, which would make this spectrum's edge false.", "The onsets share the error of HSE06's gap. We have no test on a narrow gap among heavy atoms with 4f electrons in the core, and in our tests on 56 compounds of Tl, Pb or Bi, HSE06 without spin–orbit coupling missed the measured gap by 0.5 eV on average, and was usually too wide.", "The remaining notes are on the crystal's structure and ground state.", "A further run in VASP shows that spin–orbit coupling may open, close or invert a gap in the ground state."], "on_the_method": {"known_error": "We have no test with 4f electrons held in the core, and in our tests on 54 other crystals with direct gaps over 1.2 eV, it missed the refractive index measured below the gap by 3% on average."}}, "run_times": {"this_property": ["Our DFT code, HSE06 single point with band energies (20 atoms, 3×3×3 k-mesh, bands at 4 k-points): 6.1 min on 16 vCPUs (AMD EPYC).", "Our DFT code, r²SCAN+rVV10 single point with independent-particle optics, 2 runs (20 atoms, 4×4×4 k-mesh): 86 s (1 k-point for the optics, 61 empty bands) and 16 min (127 empty bands) on 4 vCPUs (AMD EPYC).", "Together these used 2.8 vCPU-hours."]}}